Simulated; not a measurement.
{"formula": "SrEuMgWO6", "space_group": "F-43m", "property": "effective masses", "method": {"name": "r²SCAN without spin–orbit coupling or phonons, as the bare bands' conductivity masses, averaged over each edge's carriers at 300 K", "program": "The DFT code and BoltzTraP2 26.3.1", "known_error": "We have no test on magnets or on bands as narrow as its holes', whose masses depend strongly on the functional, and whose real carriers often hop as small polarons."}, "notes": ["The distance to the next band is the least at one k-point, among the states within 0.1 eV of the edge.", "A density-of-states mass is that of one band with both spins which would hold as many carriers.", "The moments are held in their order, which a real crystal may have lost at 300 K. Another order, even of nearly the same energy, can halve or double a heavy mass.", "r²SCAN puts europium's filled 4f states too high, so the holes here may be theirs where a real crystal's aren't.", "The remaining notes are on the crystal's structure and ground state.", "r²SCAN can make the volume of a compound of divalent Eu 5% too small.", "r²SCAN puts europium's filled 4f states too high, so the real gap may be much wider than r²SCAN's.", "The ground state's two gaps alone don't show whether spin–orbit coupling has inverted the bands.", "With spin–orbit coupling a gap in r²SCAN is usually too narrow, unless the bands are inverted, so it needn't be nearer the real one than the gap without.", "r²SCAN can choose the wrong magnetic order, or give one to a crystal that really has none."], "caution": "Some of these results are doubtful; see the notes after them.", "values": {"electron_mass_mₑ": 1.4, "electron_density_of_states_mass_mₑ": 5.2, "effective_density_of_conduction_states_at_300_K_per_cm3": 3e+20, "conduction_bottom_at": "Γ", "distance_to_the_next_conduction_band_of_its_spin_eV": 0.0, "distance_to_the_conduction_bottom_of_the_other_spin_eV": 0.01, "hole_mass_mₑ": 18, "hole_density_of_states_mass_mₑ": 25, "effective_density_of_valence_states_at_300_K_per_cm3": 3.1e+21, "valence_top_at": "L", "distance_to_the_next_valence_band_of_its_spin_eV": 0.0, "distance_to_the_valence_top_of_the_other_spin_eV": "over 3"}, "structure": {"cell": {"a": 7.896}, "sites": [["Sr", "4a", 0, 0, 0], ["Eu", "4b", 0.5, 0.5, 0.5], ["Mg", "4c", 0.25, 0.25, 0.25], ["W", "4d", 0.75, 0.75, 0.75], ["O", "24g", 0.5072, 0.25, 0.25]], "relaxed_in": "r²SCAN", "starting_structure": "a calculated one from the Materials Project"}, "ground_state": {"method": "r²SCAN", "program": "dft", "energy_above_hull_meV_per_atom": 16, "magnetic_order": "ferromagnetic"}, "notes_on_the_results": {"notes": ["Spin–orbit coupling, which is left out, takes much of r²SCAN's gap, so the real masses may be far from these, and even several times lighter.", "Three bands of one spin meet at the conduction bottom, to within 5 meV.", "The valence band comes within 0.02 eV of its top at Γ too.", "Holes, whose edge lies at L: 18.2 mₑ in all directions. Their band comes within 0.02 eV of that edge at Γ, where the gap counts as direct. Their density-of-states mass, that of one band with both spins which would hold as many carriers as all their valleys do, is 24.6 mₑ. At the edge's own wavevector, the next band of its spin lies 0.07 eV lower. Among the states within 0.1 eV of the edge, that vertical distance falls to zero. The other spin's edge lies about 3.04 eV lower.", "HSE06 puts the conduction bottom at X, so the electrons' masses may differ from these.", "HSE06 puts the valence top at Γ, so the holes' masses may differ from these.", "The gap of these bands, 0.39 eV, is well under HSE06's, 1.63, so their edges may be other states than the real ones, or have other shapes."]}, "run_times": {"this_property": ["r²SCAN single point with band energies, 3 runs (10 atoms, 8×8×8 k-mesh, spin-polarised): from 19 s (bands at 2 k-points) to 23 s (bands at 38 k-points) on 4 vCPUs (Intel Xeon), summing to 63 s.", "r²SCAN single point with band energies, 4 runs (10 atoms, 8×8×8 k-mesh, spin-polarised): from 14 s (bands at 234 k-points) to 42 s (bands at 320 k-points) on 16 vCPUs (Intel Xeon), summing to 1.7 min.", "BoltzTraP2, band interpolation and Boltzmann transport (10 atoms, 13 bands, 391 irreducible k-points): 17 s on 4 vCPUs (AMD EPYC).", "Together these used 33 vCPU-minutes."]}}